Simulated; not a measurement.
{"series": "Zr on Mo's site in different crystals", "what_changes": "the host, in order of its band gap", "about": "These values are gathered from the members' own records, and the series may have further members that aren't given here. A pair of members is compared in the methods that have both. The methods disagree on it if two put it in opposite orders, each by more than any stated margin, and it's otherwise too close to tell if one is within that margin. Signs are counted likewise. A percentage is null where the mean size is within the margin. Agreement between methods doesn't show that they're right.", "quantities": [{"quantity": "the acceptor level, at which it turns negative, in eV above the valence-band top", "methods_and_checks": ["Each member is one guest atom in a supercell at one k-point, corrected for the cell's size, and usually by a larger cell in r²SCAN, which in narrow gaps has four. With VASP its structures were searched for in PBEsol and relaxed in r²SCAN, with rVV10 where that is named. The hybrids HSE06 and DD-RSH-CAM, in our DFT code, start mainly from those and from each other's, and r²SCAN's levels are set against HSE06's band edges, so the three aren't independent. Spin–orbit coupling is left out. Where an element has several sites, members may be on different ones. A value that isn't settled is left out, and the members' own records have further doubts. On 104 measured levels r²SCAN was 14% of the gap off on average, which passed our mark. It missed on 3d metals on a site and in Ge. On 105 measured levels HSE06 was 13% of the gap off on average, which passed our mark. It missed on 3d metals on a site, on interstitials and in Ge. On 98 measured levels DD-RSH-CAM was 16% of the gap off on average, which passed our mark. It missed on 3d metals on a site, on interstitials, in Ge, on single acceptors, on interstitial hydrogen and on 3d metals. The tests of the method as it's run here weren't blind: the calculation, and our rules for which values count, were refined after results on those cases had been seen, though nothing was fitted to them. In earlier blind tests against measurement, all three passed our mark on hydrogen and missed it on single donors, and r²SCAN passed it on 3d metals and missed it on single acceptors. A level in the gap is never negative, so the tally of signs says nothing here."], "members": [{"member": "MoTe2 (P6_3/mmc)", "r²SCAN+rVV10": 0.37, "HSE06": 0.26, "DD-RSH-CAM": 0.26}, {"member": "MoSe2 (P6_3/mmc)", "r²SCAN+rVV10": 0.29, "HSE06": 0.19, "DD-RSH-CAM": 0.22}, {"member": "MoS2 (P6_3/mmc)", "r²SCAN+rVV10": 0.32, "HSE06": 0.12, "DD-RSH-CAM": 0.16}], "agreement": {"margin": 0.05, "all methods": {"on_each_member's_sign": {"agree": 3, "disagree": 0}, "on_each_pair's_order": {"agree": 0, "disagree": 0, "too_close_to_tell": 3}}, "HSE06 against r²SCAN+rVV10": {"on_each_member's_sign": {"agree": 3, "disagree": 0}, "on_each_pair's_order": {"agree": 1, "disagree": 0, "too_close_to_tell": 2}, "mean_difference": -0.137, "mean_absolute_difference_as_percent_of_the_mean_size": 41.8, "mean_absolute_difference_in_changes_between_members_as_percent_of_their_mean_size": 125.0}, "DD-RSH-CAM against r²SCAN+rVV10": {"on_each_member's_sign": {"agree": 3, "disagree": 0}, "on_each_pair's_order": {"agree": 0, "disagree": 0, "too_close_to_tell": 3}, "mean_difference": -0.113, "mean_absolute_difference_as_percent_of_the_mean_size": 34.7, "mean_absolute_difference_in_changes_between_members_as_percent_of_their_mean_size": 112.5}}}, {"quantity": "formation energy from the elements at 0 K, with the Fermi level in mid-gap, in eV", "methods_and_checks": ["The guest comes from its element at 0 K, and any atom that it replaces returns to its own, so no compound limits their chemical potentials. The Fermi level is in the middle of HSE06's gap, and each method has its own lowest charge there. The elements have r²SCAN's structures and magnetic orders in each method, but for weak moments and moves worth under 0.05 eV, and any change that r²SCAN found in a larger supercell is added in each. Unless it's noted otherwise, the r²SCAN and rev-vdW-DF2 values are VASP's, shifted by our DFT code's difference from it on single points in r²SCAN. The HSE06 value comes from the same code and supercells as its levels, with no dispersion forces. The rev-vdW-DF2 value comes from single points in VASP on r²SCAN's structures and spins, at each charge within 0.5 eV of the lowest in r²SCAN. HSE06's and rev-vdW-DF2's formation energies haven't been checked against measurements."], "members": [{"member": "MoTe2 (P6_3/mmc)", "note": "The charge in mid-gap is −1 in r²SCAN+rVV10, −2 in HSE06, −2 in rev-vdW-DF2. HSE06's value rests on elemental Mo and Zr, and a hybrid is poorly suited to a metal with partly filled d bands.", "r²SCAN+rVV10": -1.35, "HSE06": -1.59, "rev-vdW-DF2": -1.28}, {"member": "MoSe2 (P6_3/mmc)", "note": "HSE06's value rests on elemental Mo and Zr, and a hybrid is poorly suited to a metal with partly filled d bands.", "r²SCAN+rVV10": -1.41, "HSE06": -1.57, "rev-vdW-DF2": -1.23}, {"member": "MoS2 (P6_3/mmc)", "note": "HSE06's value rests on elemental Mo and Zr, and a hybrid is poorly suited to a metal with partly filled d bands.", "r²SCAN+rVV10": -1.32, "HSE06": -1.41, "rev-vdW-DF2": -1.23}, {"member": "MoS2 (R3m)", "note": "HSE06's value rests on elemental Mo and Zr, and a hybrid is poorly suited to a metal with partly filled d bands.", "r²SCAN+rVV10": -1.36, "HSE06": -1.47, "rev-vdW-DF2": -1.26}], "agreement": {"margin": 0.1, "all methods": {"on_each_member's_sign": {"agree": 4, "disagree": 0}, "on_each_pair's_order": {"agree": 0, "disagree": 0, "too_close_to_tell": 6}}, "HSE06 against r²SCAN+rVV10": {"on_each_member's_sign": {"agree": 4, "disagree": 0}, "on_each_pair's_order": {"agree": 0, "disagree": 0, "too_close_to_tell": 6}, "mean_difference": -0.15, "mean_absolute_difference_as_percent_of_the_mean_size": 11.0, "mean_absolute_difference_in_changes_between_members_as_percent_of_their_mean_size": null}, "rev-vdW-DF2 against r²SCAN+rVV10": {"on_each_member's_sign": {"agree": 4, "disagree": 0}, "on_each_pair's_order": {"agree": 0, "disagree": 0, "too_close_to_tell": 6}, "mean_difference": 0.11, "mean_absolute_difference_as_percent_of_the_mean_size": 8.1, "mean_absolute_difference_in_changes_between_members_as_percent_of_their_mean_size": null}}}]}